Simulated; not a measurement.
{"formula": "C8H10K2O10", "space_group": "P2_1/c", "property": "Bader charges", "method": {"name": "r²SCAN+rVV10, with Bader's analysis of the density", "program": "our DFT code", "known_error": "In our tests on over 100 crystals, our DFT code's and VASP's mean charges of an element differed by 0.01 e in the median, and by about 0.3 e at most, in perchlorates, where our DFT code's match a calculation with all the electrons."}, "notes": ["Sites are numbered by element in the order of the structure's list, and are given only where an element's atoms differ by 0.05 e or more.", "A Bader charge is not an oxidation state: in a salt it's usually smaller, and in an alloy it also counts how the atoms share the space.", "Our own script averages the atoms' charges, and gives any maximum of the density on a bond between two like atoms of a non-metal or metalloid to those atoms.", "The remaining notes are on the crystal's structure and ground state.", "The gap in r²SCAN+rVV10 is typically 20 to 30% too narrow, by our tests."], "structure": {"cell": {"a": 6.106, "b": 15.3, "c": 7.574, "beta": 125.58}, "sites": [["K", "4e", 0.0025, 0.2078, 0.456], ["H", "4e", 0.1336, 0.0669, 0.2616], ["H", "4e", 0.3096, 0.0575, 0.0555], ["H", "4e", 0.3517, 0.0209, 0.6324], ["H", "4e", 0.4865, 0.1616, 0.384], ["H", "4e", 0.4748, 0.2609, 0.4214], ["C", "4e", 0.084, 0.0049, 0.176], ["C", "4e", 0.1524, 0.5727, 0.8235], ["C", "4e", 0.2008, 0.5023, 0.5381], ["C", "4e", 0.3788, 0.5802, 0.5881], ["O", "4e", 0.079, 0.6462, 0.7396], ["O", "4e", 0.291, 0.5612, 0.0296], ["O", "4e", 0.3161, 0.6405, 0.4604], ["O", "4e", 0.3631, 0.2107, 0.3375], ["O", "4e", 0.3894, 0.0799, 0.7199]], "relaxed_in": "r²SCAN+rVV10", "starting_structure": "a measured one from the Crystallography Open Database"}, "values": {"mean_charges_e": {"K": 0.89, "H": 0.41, "C": 0.85, "O": -1.27}, "charges_of_unlike_sites_e": {"H1": 0.06, "H2": 0.1, "H3": 0.66, "H4": 0.61, "H5": 0.62, "C1": 0.0, "C2": 1.71, "C3": 0.0, "C4": 1.68}, "mean_basin_volumes_Å3": {"K": 19.1, "H": 3.2, "C": 6.1, "O": 17.0}}, "ground_state": {"method": "r²SCAN+rVV10", "program": "our DFT code", "energy_above_hull_meV_per_atom": 117, "magnetic_order": "none"}, "run_times": {"this_property": ["Our DFT code, r²SCAN+rVV10 single point with Bader charges (60 atoms, 72 k-points): 37 s on 16 vCPUs (AMD EPYC)."]}}